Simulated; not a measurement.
{"property": "capture of carriers at a defect's level", "host": "germanium", "formula": "Ge", "space_group": "Fd-3m", "defect": "an interstitial Mn", "symbol": "Mn_i", "level": "(+2/+1)", "series": ["Capture at the levels of Mn_i in germanium", "Capture at the (+2/+1) level of Mn_i in germanium, alone and with a neighbouring defect", "Capture at the (+2/+1) level of interstitials in germanium", "Capture at the (+2/+1) level of interstitial Mn, in several hosts"], "method": "Every value is calculated by DFT, and not measured, in our plane-wave PAW DFT code. Each is under its method's name: the screened hybrid HSE06; DD-r²SCAN, which is r²SCAN with a share of 1/ε∞ = 0.065 of unscreened exact exchange; the middle-range hybrid HISS; or plain r²SCAN, whose gap is too narrow. The cell has 216 sites, on the measured lattice (at 298 K, doi:10.1107/S0021889875010965), with a shifted 2×2×2 k-mesh and smooth cutoffs centred on 360 eV (HSE06 and HISS) and 480 eV (DD-r²SCAN and r²SCAN). The defect's runs and the band edges take large frozen cores for Ge. Each charge's start came from a search of many sites, shapes and spins in r²SCAN and HSE06. HSE06 relaxed those starts. To find two states that a downhill path joins, one charge's structure is then given the other charge and relaxed. Each method relaxed both states at those spins, and followed each along the line through the minima, with closed shells kept unpolarised. Lower electronic states were searched for at both minima's structures, and not at the other points. The points take a looser SCF tolerance than the default, which moved a test's energy by under 0.2 meV. Where the carrier leaves its orbital on the defect, the difference of the two curves is extended as a straight line. Levels have Kumagai and Oba's correction (Phys. Rev. B 89, 195205), and count from that method's own band edges. Cross-sections follow Alkauskas, Yan and Van de Walle (Phys. Rev. B 90, 075202), on each method's anharmonic curves. All take HSE06's electron–phonon coupling with the bands within 26 meV of the edge, uncorrected for the cell's charge, and a point charge's Sommerfeld factor at HSE06's harmonic mean mass. That analysis is by our own code. There is no spin–orbit coupling, dispersion term, vibrational entropy or narrowing of the gap by vibrations.", "lab_check": {"result": "This kind missed most of the marks that were set before it was compared with measurements. Only its levels passed. The figures are HSE06's, mostly for Si, Ge and GaN, and no gate oxide or silicon nitride was checked.", "levels": "Passed in HSE06 and DD-r²SCAN, and missed in the other two. 55 of 57 were found, and missed by 0.13 eV on average (10% of the gap), and by up to 0.67. DD-r²SCAN's missed by 0.13, HISS's by 0.18 and r²SCAN's by 0.28. Differences within a host missed by 0.14 eV, which is 90% of their mean size, though those over 0.2 eV had the right sign in 93% of pairs. The only three in oxides (Ga₂O₃ and ZnO) were all about 0.4 eV too shallow (34 to 71% of their depth). HSE06's gaps of GaN and AlN are 8% too narrow, and the other hybrids' 5 to 16% too wide. Oxides' gaps may be further off.", "relaxation_energies": "Missed. 20 were too large by 0.17 eV on average (53% of the measured mean), as an offset and not a factor, and the other hybrids' were larger still. In GaN about 0.07 eV of that comes from how the measured ones are defined. Changes within a host were good to 28%, and those over 0.1 eV had the right sign in 96% of pairs. Ten phonon energies were 37% too low, largely as they leave out the ions beyond the cell.", "light": "Missed. All 16 energies were too low, by 0.45 eV on average (17%; DD-r²SCAN's missed by 12% and HISS's by 11%) and by up to 1.3 in ZnO, though changes over 0.2 eV within a host all had the right sign. Ten widths in GaN were within 11% on average, but their order was unreliable.", "cross_sections": "Missed badly. 30 of 44 got a value. The 16 that release under three times their relaxation energy were off by a median factor of 10, and by up to 10⁵. The other 14 were off by a median factor of about 6,000, and by up to 10¹⁰ or more, nearly all too low, as were all 7 at attractive centres.", "barriers": "Missed. The cross-sections' own had a value for only 11, which missed by 0.02 eV on average, or as much as their size. Of the 16 classical barriers on the curves, 8 were under 0.1 eV, and the rest were 0.12 to 2.3 eV. So a high barrier or a small cross-section here doesn't show that the real capture is slow."}, "known_error": "A random sample, of 69 levels of 25 defects, was repeated in HSE06 in a cell about twice as large, at one k-point. In gaps over 2 eV the levels moved by 0.3% of the gap on average, the relaxation energies by 1.5% of their mean and the barriers by 5% of theirs. In narrower gaps those were 1.3%, 7% and 27%, the last mostly in a few cases. Cross-sections typically moved under twofold, but at worst by over 10⁵ (in Ge). By the later, fuller set of those repeats, about one in nine distances between the minima, and one in seven Huang–Rhys factors, moved by 10% or more. Searching 26 crossings in all coordinates changed their barriers by about 20% of their mean, and lowered 5 by over 0.1 eV. In a small cell, VASP's HSE06 repeated 172 sums of the two relaxation energies to 0.3% of their mean in the wider gaps, and to 0.5% in the narrower. In one more it ended in another electronic state, and was 55% higher. A barrier that rests on an extended curve is rough. Searching 47 defects again, with three times the random moves, found a state that was over 0.1 eV lower at 5 of their 154 stable charges (3%), all in oxides.", "definitions": "Q is the mass-weighted distance along the straight line from the higher charge's minimum (x = 0) to the lower's (x = 1). A charge's relaxation energy is its energy at the other's structure above its own minimum. Its phonon energy is from the cell's curvature along Q about that minimum, and its Huang–Rhys factor counts the phonons in its relaxation. A barrier on the curves is the least classical energy at which the two states meet, with the carrier at its band's edge. Tunnelling or a crossing off the line can make a real activation energy far lower, and a repulsive centre's field adds to it. Marcus's is (released − λ)²/4λ, for the mean relaxation energy λ, where the two are within twofold. A capture is inverted if it releases more than the final charge's relaxation energy. Light's energies are vertical ones, between the level and that band's edge. They're given where they lie in the gap and both charges keep the carrier on the defect, and don't show that it glows. A width is at half height, for a Gaussian. It takes one vibration along the line for all those in the cell, and so is narrower than they would give wherever soft and stiff ones both take part. A cross-section is for direct capture by many phonons alone, into one final structure, and is the coefficient over √(3kT/m), with the density-of-states mass. It leaves out capture through excited or hydrogen-like states, other vibrations, Auger capture and light, so a real one can be far larger. The carrier is taken to be in its band, though many oxides trap holes by themselves. A host's atom between the sites, with an empty site beside it, has sometimes just swung aside by about 1 Å, with its bonds whole. A small v is a vacancy.", "notes_with_values_in_HSE06_unless_they_name_another_method": ["Some of these results are doubtful; see the notes after them."], "band_gap_eV": {"HSE06": 0.79, "DD-r²SCAN": 0.7, "HISS": 1.06, "r²SCAN": 0.45}, "level_above_valence_band_eV": {"HSE06": 0.47, "DD-r²SCAN": 0.36, "HISS": 0.66, "r²SCAN": 0.18}, "distance_between_the_minima_u½Å": {"HSE06": 1.71, "DD-r²SCAN": 1.7, "HISS": 1.59, "r²SCAN": 1.66}, "longest_move_of_an_atom_Å": {"HSE06": 0.08, "DD-r²SCAN": 0.08, "HISS": 0.07, "r²SCAN": 0.08}, "states": [{"charge": 2, "net_spin_μB": 5, "structure_in_HSE06": "One Mn lies between the sites, with 10 Ge at 2.58 to 2.88 Å.", "relaxation_energy_eV": {"HSE06": 0.08, "DD-r²SCAN": 0.07, "HISS": 0.08, "r²SCAN": 0.06}, "phonon_energy_meV": {"HSE06": 15, "DD-r²SCAN": 15, "HISS": 16, "r²SCAN": 14}, "Huang_Rhys_factor": {"HSE06": 5.3, "DD-r²SCAN": 5.1, "HISS": 5.1, "r²SCAN": 4.6}}, {"charge": 1, "net_spin_μB": 4, "structure_in_HSE06": "One Mn lies between the sites, with 10 Ge at 2.51 to 2.93 Å.", "relaxation_is_a_rough_one_from_an_extended_curve_in": "r²SCAN", "relaxation_energy_eV": {"HSE06": 0.07, "DD-r²SCAN": 0.07, "HISS": 0.08, "r²SCAN": 0.06}, "phonon_energy_meV": {"HSE06": 15, "DD-r²SCAN": 14, "HISS": 16, "r²SCAN": 14}, "Huang_Rhys_factor": {"HSE06": 5.0, "DD-r²SCAN": 4.7, "HISS": 4.8, "r²SCAN": 4.4}}], "electron_capture": {"reaction": "Mn_i(+2) + e⁻ → Mn_i(+1)", "centre": "attractive", "energy_released_eV": {"HSE06": 0.32, "DD-r²SCAN": 0.35, "HISS": 0.4, "r²SCAN": 0.27}, "barrier_rests_on_an_extended_curve_in": "HSE06, DD-r²SCAN, HISS and r²SCAN", "barrier_on_the_curves_eV": {"HSE06": 0.21, "DD-r²SCAN": 0.27, "HISS": 0.33, "r²SCAN": 0.18}, "Marcus's_barrier_eV": {"HSE06": 0.2, "DD-r²SCAN": 0.27, "HISS": 0.32, "r²SCAN": 0.18}, "emitted_light_eV": {"HSE06": 0.25, "DD-r²SCAN": 0.28, "HISS": 0.32}, "its_width_at_0_K_eV": {"HSE06": 0.08, "HISS": 0.08}, "absorbed_light_that_frees_the_carrier_eV": {"HSE06": 0.4, "DD-r²SCAN": 0.42, "HISS": 0.48, "r²SCAN": 0.33}, "doubts_on_the_cross_section": "In HSE06 the capture releases over three times its relaxation energy, where one vibration gives far too little, and other routes usually take over. An attractive centre often captures much faster through its hydrogen-like states.", "direct_multiphonon_cross_section_at_300_K_cm²": {"HSE06": 1.7e-17, "DD-r²SCAN": 4e-18, "HISS": 6.3e-19, "r²SCAN": 4.9e-17}, "its_range_among_the_hybrids_in_decades": 1.4, "in_HSE06": {"coupling_eV_per_u½Å": 0.0038, "coupling_taken_at": "Mn_i(+1)", "Sommerfeld_factor_at_300_K": 7.4, "coefficient_at_300_K_cm³_per_s": 4.3e-10, "cross_section_cm²": {"150 K": 7e-19, "450 K": 7.7e-17}, "its_activation_energy_near_300_K_eV": 0.11}}, "hole_capture": {"reaction": "Mn_i(+1) + h⁺ → Mn_i(+2)", "centre": "repulsive", "energy_released_eV": {"HSE06": 0.47, "DD-r²SCAN": 0.36, "HISS": 0.66, "r²SCAN": 0.18}, "barrier_on_the_curves_eV": {"HSE06": 0.43, "DD-r²SCAN": 0.25, "HISS": 0.89, "r²SCAN": 0.05}, "Marcus's_barrier_eV": {"HSE06": 0.5, "DD-r²SCAN": 0.29, "HISS": 1.06, "r²SCAN": 0.05}, "emitted_light_eV": {"HSE06": 0.39, "DD-r²SCAN": 0.28, "HISS": 0.58, "r²SCAN": 0.11}, "its_width_at_0_K_eV": {"HSE06": 0.08, "DD-r²SCAN": 0.08, "HISS": 0.09, "r²SCAN": 0.07}, "absorbed_light_that_frees_the_carrier_eV": {"HSE06": 0.54, "DD-r²SCAN": 0.43, "HISS": 0.74}, "doubts_on_the_cross_section": "In HSE06 the capture releases over three times its relaxation energy, where one vibration gives far too little, and other routes usually take over.", "direct_multiphonon_cross_section_at_300_K_cm²": {"HSE06": 1.2e-20, "DD-r²SCAN": 1.6e-18, "HISS": "under 1e-24", "r²SCAN": 3.2e-16}, "in_HSE06": {"coupling_eV_per_u½Å": 0.015, "coupling_taken_at": "Mn_i(+1)", "Sommerfeld_factor_at_300_K": 0.24, "coefficient_at_300_K_cm³_per_s": 2.3e-13, "cross_section_cm²": {"150 K": 1.5e-23, "450 K": 4.2e-19}, "its_activation_energy_near_300_K_eV": 0.24}}, "agreement_between_methods": {"the_level_lies": {"in the gap's upper half": "HSE06, DD-r²SCAN and HISS", "in the gap's lower half": "r²SCAN"}, "the_lower_barrier_on_the_curves_is": {"the electron's": "HSE06 and HISS", "neither, within 0.05 eV or both too high": "DD-r²SCAN", "the hole's": "r²SCAN"}, "the_electron's_capture_is": {"inverted": "HSE06, DD-r²SCAN, HISS and r²SCAN"}, "the_hole's_capture_is": {"inverted": "HSE06, DD-r²SCAN, HISS and r²SCAN"}, "range_of_λ_among_the_hybrids_as_percent_of_its_mean": 12}, "atoms_in_HSE06": {"orbital_that_takes_the_carrier": "By Löwdin's projections at x = 0.5 and one k-point, which can make like atoms differ, it has 52% on Mn1 (mostly d) and 9% on Ge6 (mostly p), and 5% on the half of the atoms that is furthest from the defect.", "bonds_and_near_distances_that_change_most_Å_from_+2_to_+1": ["Ge3–Mn1 2.578 → 2.511", "Ge2–Mn1 2.578 → 2.512", "Ge6–Mn1 2.880 → 2.927", "Ge10–Mn1 2.881 → 2.850", "Ge6–Ge2 2.524 → 2.495", "Ge6–Ge3 2.524 → 2.495"], "columns": "atom | place at x = 0, in Å from the defect's middle | move to x = 1, in Å | moments at x = 0 and 1, in μB", "nearest_atoms": ["Mn1 | 0.00 0.00 0.00 | 0.00 0.02 0.00 | 4.20 3.73", "Ge1 | -1.49 -1.49 -1.49 | -0.01 0.01 -0.01 | 0.06 0.04", "Ge2 | -1.49 1.49 1.49 | 0.05 0.01 -0.05 | 0.06 0.03", "Ge3 | 1.49 1.49 -1.49 | -0.05 0.01 0.05 | 0.06 0.03", "Ge4 | 1.49 -1.49 1.49 | 0.01 0.01 0.01 | 0.06 0.04", "Ge5 | -2.88 0.00 0.00 | 0.02 -0.01 -0.01 | 0.04 0.01", "Ge6 | 0.00 2.88 0.00 | 0.00 0.07 0.00 | 0.04 -0.03", "Ge7 | 0.00 0.00 -2.88 | -0.01 -0.01 0.02 | 0.04 0.01", "Ge8 | 2.88 0.00 0.00 | -0.02 -0.01 0.01 | 0.04 0.01", "Ge9 | 0.00 0.00 2.88 | 0.01 -0.01 -0.02 | 0.04 0.01", "Ge10 | 0.00 -2.88 0.00 | 0.00 0.05 0.00 | 0.04 0.02"]}, "curves_in_HSE06": {"columns": "x | Q in u½Å | the cell's energy in eV above its own minimum, of Mn_i(+2) | of Mn_i(+1). Brackets mark a point that the curve leaves out, as one charge's electrons are changing their state there or before it, and a dash one that wasn't obtained.", "points": ["-6.23 | -10.64 | 2.582 | –", "-4.46 | -7.63 | 1.383 | –", "-2.85 | -4.87 | 0.586 | –", "-1.34 | -2.29 | 0.134 | (0.186)", "0.00 | 0.00 | 0.000 | 0.075", "0.25 | 0.43 | 0.005 | 0.042", "0.50 | 0.85 | 0.019 | 0.019", "0.75 | 1.28 | 0.044 | 0.005", "1.00 | 1.71 | 0.079 | 0.000", "2.35 | 4.03 | 0.452 | 0.147", "3.72 | 6.35 | 1.158 | 0.615", "5.04 | 8.62 | 2.185 | 1.416", "6.38 | 10.92 | (3.456) | 2.619"]}, "host_crystal": {"primitive_cell_Å": ["0.0000 2.8289 -2.8289", "-2.8285 -2.8288 0.0000", "0.0000 2.8289 2.8289"], "supercell_matrix": [[3, 6, 3], [3, 0, 3], [3, 0, -3]], "nearest_image_Å": 17, "means_over_directions_in_HSE06": {"optical_permittivity": 15.36, "static_permittivity": 15.4}, "masses_of_one_band_and_valley_in_HSE06": {"electron": {"density_of_states": 0.21, "harmonic_mean": 0.12}, "hole": {"density_of_states": 0.39, "harmonic_mean": 0.077}}}, "notes_on_the_results": {"notes_with_values_in_HSE06_unless_they_name_another_method": ["In DD-r²SCAN and r²SCAN the carrier changes its orbital on the defect between the minima. The curves keep to one orbital, so barriers beyond that change are less sure."]}, "run_times": ["HSE06 relaxation and search for lower electronic states in our DFT code, 3 runs (217 atoms): 49 to 216 s each on one H200.", "HSE06 in our DFT code: both charges' relaxations, the points of both curves, and the searches for lower electronic states (217 atoms): 626 s on one H100.", "HSE06 relaxation of the perfect supercell, and band edges in the primitive cell, in our DFT code (216 atoms): 15 s on one H100.", "HSE06 electron–phonon couplings with the band edges in our DFT code (217 atoms): 259 s on one H200.", "DD-r²SCAN in our DFT code: both charges' relaxations, the points of both curves, and the searches for lower electronic states (217 atoms): 1,124 s on one H200.", "DD-r²SCAN relaxation of the perfect supercell, and band edges in the primitive cell, in our DFT code (216 atoms): 20 s on one H200.", "HISS in our DFT code: both charges' relaxations, the points of both curves, and the searches for lower electronic states (217 atoms): 768 s on one H200.", "HISS relaxation of the perfect supercell, and band edges in the primitive cell, in our DFT code (216 atoms): 36 s on one H200.", "r²SCAN in our DFT code: both charges' relaxations, the points of both curves, and the searches for lower electronic states (217 atoms): 6,131 s on 32 vCPUs (AMD EPYC).", "r²SCAN relaxation of the perfect supercell, and band edges in the primitive cell, in our DFT code (216 atoms): 67 s on 32 vCPUs (AMD EPYC)."]}